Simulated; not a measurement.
{"formula": "Au8GeSb2", "space_group": "C2/m", "property": "optical response and colour of a metal", "method": {"name": "r²SCAN", "program": "dft", "known_error": "In our tests on 21 metals, its reflectance near 633 nm missed the measured one by 4 percentage points in the median, but by 19 to 28 in copper, TiN and AuAl₂, and in an earlier test by 38 in VN."}, "notes": ["The spectrum is that of independent particles, without local fields or spin–orbit coupling. The free electrons' damping isn't calculated, but taken as 0.1 eV. The transitions between bands are smeared by 0.1 eV, and their lifetimes, which would smooth peaks and dips, are left out.", "A reflectance is a flat surface's at normal incidence, and the colour is that of its mirror reflection in daylight. They and ε are means over polarisations. The film is free-standing and has that mean ε, and the sunlight is AM1.5G. The sphere is far smaller than the wavelength, and a value for a range is a mean over photon energy.", "r²SCAN puts the filled d bands of Au too high, so any transitions from them begin too low, in a true metal by some tenths of an eV.", "The lowest plasmon is taken as the first energy at which ε₁ rises through zero with an ε₂ under 2, or under 5 if that zero is sharp. The strongest peak of energy loss can lie far higher. Over 8 eV ε₁ often grazes zero, so the plasmon can be many eV wide, and another zero could have counted. Its energy hasn't been tested against measurement."], "structure": {"cell": {"a": 18.979, "b": 4.046, "c": 5.789, "beta": 95.73}, "sites": [["Au", "4i", 0.0757, 0, 0.4139], ["Au", "4i", 0.1348, 0, 0.8918], ["Au", "4i", 0.2652, 0, 0.1864], ["Au", "4i", 0.4656, 0, 0.2603], ["Ge", "2a", 0, 0, 0], ["Sb", "4i", 0.3231, 0, 0.638]], "relaxed_in": "r²SCAN", "starting_structure": "a calculated one from the Alexandria database"}, "values": {"unscreened_plasma_energy_of_free_electrons_eV": 5.38, "least_unscreened_plasma_energy_over_polarisations_eV": 4.45, "polarisation_of_plasmon_and_onset": "in the direction in which the crystal conducts best", "lowest_plasmon_eV": 10.51, "interband_onset_eV": null, "reflectance_percent": {"450 nm": 70, "550 nm": 75, "633 nm": 75, "650 nm": 75}, "permittivity_at_633_nm": {"ε1": -20, "ε2": 22}, "interband_ε2": {"0.5 eV": 140, "0.75 eV": 99, "1 eV": 68, "1.25 eV": 49, "1.5 eV": 33, "2 eV": 20, "3 eV": 8.5, "5 eV": 5.7}, "plasmonic_quality_−ε1/ε2_at_633_nm": 0.93, "colour_CIELAB": {"L*": 89, "a*": -1, "b*": 3, "C*": 3}, "sunlight_absorbed_by_an_opaque_piece_percent": 24, "daylight_through_a_10_nm_film_percent": 21, "width_of_hyperbolic_range_eV": 0.0, "absorption_of_a_small_sphere_in_water_um2_per_um3": {"400 to 700 nm": 14, "700 to 1350 nm": 2.4}, "mean_interband_ε2_from_800_to_2500_nm": 72}, "ground_state": {"method": "r²SCAN", "program": "dft", "energy_above_hull_meV_per_atom": 91, "magnetic_order": "none"}, "notes_on_the_results": {"notes": ["The free electrons' plasma energy is 5.38 eV (6.1 along b, 5.4 at 27° from a and 4.5 at 33° from c). The plasmon is given for light polarised in the direction in which the crystal conducts best. With the transitions between bands, the lowest plasmon lies at 10.51 eV, where that polarisation's ε₁ rises through zero and ε₂, with the free electrons' part, is 1.8.", "For light polarised in the direction in which the crystal conducts best, the ε₂ of the transitions between bands is already over 1 at 0.3 eV, the lowest energy that is looked at, so no onset is given. A clear window, in which it stays under 1 just above the plasmon, is looked for only where the plasmon lies under 5 eV.", "At 633 nm, depending on the polarisation, the reflectance runs from 69 to 79%, a contrast of 10 points.", "The absorption of a small sphere of it in water has no strong, clear peak between 0.5 and 5 eV, but rises to 91 μm² per μm³ by 5 eV. The sphere's plasmon needs ε₁ near −3.5 and a small ε₂."]}, "run_times": {"this_property": ["r²SCAN single point with independent-particle optics (11 atoms, 288 k-points, 144-point k-mesh for the optics, 164 bands, k·p interpolation between the k-points): 91 s on 16 vCPUs (Intel Xeon)."]}}